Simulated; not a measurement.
{"formula": "BaSb2O4", "space_group": "C2/m", "property": "electronic permittivity and Born charges", "method": {"name": "HSE06 perturbation theory, with the ions held, on the structure from r²SCAN+rVV10", "program": "dft", "known_error": "In our tests of HSE06 on 19 crystals without moments, the electronic permittivity was typically 2% from the measured one, and at worst 35% too low."}, "notes": ["The indices and the reflectance, at normal incidence, hold well below the gap and above the vibrations, and the polarisability is by Clausius and Mossotti's relation. A single permittivity is a mean over directions, and the single index and the reflectance follow from the mean electronic permittivity. The principal indices are listed lowest first, and the birefringence is their spread.", "Tensors have x along a and y in the plane of a and b, and a Born tensor is that of the atom at its site's listed position, with a row for each direction of the field. An element's sites are numbered in the structure's order.", "The structure's stability wasn't tested in HSE06.", "The values leave out spin–orbit coupling.", "The remaining notes are on the crystal's structure and ground state.", "The gap in r²SCAN+rVV10 is typically 20 to 30% too narrow, by our tests."], "caution": "Some of these results are doubtful; see the notes after them.", "values": {"electronic_permittivity": 3.58, "refractive_index": 1.89, "principal_refractive_indices": [1.797, 1.857, 2.016], "birefringence": 0.219, "reflectance_below_the_gap": 0.095, "electronic_polarisability_Å3_per_formula_unit": 16.0, "electronic_permittivity_tensor": [[3.44, 0, 0.04], [0, 4.06, 0], [0.04, 0, 3.24]], "born_charges_e": [{"site": "Ba", "mean": 2.71, "tensor": [[2.76, 0, 0.03], [0, 2.71, 0], [0.02, 0, 2.65]]}, {"site": "Sb1", "mean": 3.07, "tensor": [[2.32, 0, 0.33], [0, 4.55, 0], [0.39, 0, 2.34]]}, {"site": "Sb2", "mean": 3.1, "tensor": [[2.62, 0, 0.09], [0, 4.6, 0], [-0.2, 0, 2.09]]}, {"site": "O1", "mean": -2.41, "tensor": [[-0.88, 0, -0.18], [0, -4.35, 0], [0.17, 0, -1.99]]}, {"site": "O2", "mean": -2.06, "tensor": [[-2.62, 0, -0.38], [0, -1.67, 0], [-0.97, 0, -1.89]]}, {"site": "O3", "mean": -2.02, "tensor": [[-2.98, 0, 0.03], [0, -1.68, 0], [0.67, 0, -1.39]]}, {"site": "O4", "mean": -2.4, "tensor": [[-1.23, 0, 0.07], [0, -4.16, 0], [-0.08, 0, -1.81]]}]}, "structure": {"cell": {"a": 19.616, "b": 4.231, "c": 7, "beta": 95.86}, "sites": [["Ba", "4i", 0.2485, 0, 0.2486], ["Sb", "4i", 0.0901, 0, 0.7978], ["Sb", "4i", 0.4104, 0, 0.5788], ["O", "4i", 0.0959, 0, 0.5105], ["O", "4i", 0.185, 0, 0.8947], ["O", "4i", 0.3153, 0, 0.6173], ["O", "4i", 0.398, 0, 0.2879]], "relaxed_in": "r²SCAN+rVV10", "starting_structure": "a guess, made by putting other elements into another crystal's structure, and relaxing or resizing it with learned potentials"}, "ground_state": {"method": "r²SCAN+rVV10", "program": "dft", "energy_above_hull_meV_per_atom": 7, "magnetic_order": "none"}, "notes_on_the_results": {"notes": ["Those differ slightly, which adds to the error of any difference between the runs, and can by itself fail a check.", "The field's k-mesh was a little too coarse. So HSE06's response is corrected by two thirds of the change that r²SCAN shows from that mesh to a converged one, since HSE06's electronic permittivity changed by about that share in our tests. Uncorrected, the mean electronic permittivity is 3.54.", "Light that passes straight through the layers has indices of 1.798 and 2.016, which differ by 0.218."]}, "run_times": {"this_property": ["HSE06 single point (14 atoms, 10 k-points): 7 s on 16 vCPUs (AMD EPYC).", "HSE06 DFPT permittivity and Born charges with their ground state (14 atoms, 10 k-points): 9.6 min on 16 vCPUs (Intel Xeon).", "r²SCAN DFPT permittivity and Born charges with their ground state (14 atoms, 10 k-points): 2.0 min on 4 vCPUs (Intel Xeon).", "r²SCAN DFPT permittivity and Born charges with their ground state (14 atoms, 36 k-points, further k-points of its own for the field's response): 22 s on 16 vCPUs (AMD EPYC).", "Together these used 2.8 vCPU-hours."]}}